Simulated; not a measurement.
{"formula": "Nd2USe5", "space_group": "Pnma", "property": "orbital make-up of the electronic states", "method": {"name": "r²SCAN+rVV10, with Löwdin's projections of the states", "program": "our DFT code", "known_error": "In our tests on 61 crystals, our DFT code and VASP agreed within 0.05 eV on a centre and 1 point on a share nine times in ten, but another choice of orbitals often changes a share by 10 to 60% of itself, and typically moves a centre by 0.1 eV, or by 0.3 for an early metal's d and 0.7 for a metal's p."}, "notes": ["Our DFT code projects the states on free atoms' orbitals, made orthogonal by Löwdin's method, and our own script averages over energy, so counts and shares are approximate.", "A shell's centre is the mean energy of the middle 80% of its filled states, over all its element's atoms, and its marks are the means around their 10% and 90% points. Its count includes its share of the bonds, so a formally empty shell has one too.", "In reality the 5f states of U are much changed by spin–orbit coupling and by correlation, which are left out, so their figures are only a rough guide.", "The shares of the highest filled and the lowest empty state are means over any states that are degenerate with them. Those within 0.3 eV can differ, since a flatter band nearby can outweigh that state.", "The rest of the states lies in shells that aren't named, such as most elements' outer s, or in no orbital, as between the atoms. Most metals' empty p shells aren't projected on, so their neighbours' counts and shares take in part of that weight.", "The d shells of Nd and U are wide enough to take in part of the neighbours' states, so their weight in the filled states can be too high.", "These states are calculated without spin–orbit coupling, which would split Se 4p.", "The remaining notes are on the crystal's structure and ground state.", "Nd is calculated as trivalent, with its 4f electrons held in the core, so their moment and levels are left out. Its PAW file is pslibrary's, regenerated with an added f projector that was set by agreement with VASP.", "A partly filled 5f shell has several states in r²SCAN, and a calculation can end in one that is up to 0.1 eV per atom above the lowest, with another gap and another ranking of the magnetic orders.", "The ground state's moments on uranium are the spins alone, without the orbital moments that spin–orbit coupling brings. The real moments on uranium, and their order, may be quite different, or they may vanish.", "r²SCAN puts the filled 5f levels of uranium too high and the empty ones too low, so the real gap may be much wider than r²SCAN's.", "r²SCAN+rVV10 can choose the wrong magnetic order, or give one to a crystal that really has none."], "caution": "The crystal's structure or ground state is in some doubt; see the notes after the results.", "structure": {"cell": {"a": 12.352, "b": 8.44, "c": 7.851}, "sites": [["Nd", "8d", 0.178, 0.001, 0.0226], ["U", "4c", 0.4894, 0.25, 0.0763], ["Se", "4c", 0.2153, 0.25, 0.3023], ["Se", "4c", 0.3157, 0.25, 0.8286], ["Se", "4c", 0.4995, 0.25, 0.459], ["Se", "8d", 0.0955, 0.0444, 0.6641]], "relaxed_in": "r²SCAN+rVV10", "starting_structure": "a calculated one from the Materials Project"}, "values": {"filled_shells": {"Nd 5d": {"electrons_per_atom": 1.8, "centre_eV": null, "lower_mark_eV": null, "upper_mark_eV": -1.7}, "U 6d": {"electrons_per_atom": 2.4, "centre_eV": null, "lower_mark_eV": null, "upper_mark_eV": -1.8}, "U 5f": {"electrons_per_atom": 2.9, "centre_eV": -0.93, "lower_mark_eV": -2.7, "upper_mark_eV": -0.2}, "Se 4p": {"electrons_per_atom": 4.5, "centre_eV": -2.93, "lower_mark_eV": -4.6, "upper_mark_eV": -1.4}}, "shares_within_0.3_eV_of_the_valence_band_top_percent": {"U 5f": 72, "Se 4p": 22, "Nd 5d": 3, "U 6d": 2, "the rest": 2}, "shares_within_0.3_eV_of_the_conduction_band_bottom_percent": {"U 5f": 79, "Se 4p": 8, "Nd 5d": 6, "U 6d": 4, "the rest": 2}, "shares_of_the_highest_filled_state_percent": {"U 5f": 60, "Se 4p": 34, "U 6d": 2, "Nd 5d": 2, "the rest": 2}, "shares_of_the_lowest_empty_state_percent": {"U 5f": 64, "Nd 5d": 23, "U 6d": 5, "Se 4p": 4, "the rest": 4}}, "ground_state": {"method": "r²SCAN+rVV10", "program": "our DFT code", "energy_above_hull_meV_per_atom": 0, "magnetic_order_without_4f_moments": "antiferromagnetic", "kind_of_order_is_decided_in_this_method": false}, "notes_on_the_results": {"notes": ["Part of Nd 5d lies far down, among the s bands, which pull its lower mark down to −10.8 eV, and can pull its centre too, which comes out at −3.76 eV, so neither is given as a value.", "Part of U 6d lies far down, among the s bands, which pull its lower mark down to −12.9 eV, and can pull its centre too, which comes out at −4.66 eV, so neither is given as a value.", "Energies are from the valence-band top, and states are counted down to −12 eV, or −17 for Nd 5d, U 6d and Se 4p. A shell may have gaps between its marks, so its centre is a mean and needn't be a level. Weight in a distant band can pull a mark far out, and the centre too.", "The remaining notes are on the crystal's structure and ground state.", "The magnetic order is undecided, since the lowest states are too close to rank with confidence.", "The gap depends on the order: in r²SCAN+rVV10 and on the same k-points, another state, with a net moment of 2.0 μB per formula unit, has a gap that is 0.09 eV narrower.", "A further run in VASP shows that spin–orbit coupling may open, close or invert a gap in the ground state."]}, "run_times": {"this_property": ["Our DFT code, r²SCAN+rVV10 single point with density of states (32 atoms, 48 k-points, 245-point k-mesh for the density of states, spin-polarised): 11 min on 16 vCPUs (AMD EPYC)."]}}